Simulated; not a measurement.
{"formula": "KPb2Cl5", "space_group": "P2_1/c", "property": "the elastic constants, and the bulk, shear and Young's moduli", "method": {"name": "small strains, starting from the crystal as relaxed in rev-vdW-DF2", "program": "VASP 6.6.1", "run_in": "rev-vdW-DF2", "as_run": ["VASP strained the relaxed crystal, in rev-vdW-DF2."], "in_general": "The cell is strained slightly along each independent direction, its atoms are relaxed, and the elastic constants are read from the stresses, in the ground state's own method and magnetic order. The moduli are Hill's means for a dense polycrystal at 0 K. They say how a perfect crystal gives at first, and nothing of when it yields or breaks. Our DFT code, VASP or ABINIT gives the forces and stresses, and our own scripts fit the constants to them. Outside our DFT code they also relax the atoms, and they correct VASP's stress for its cutoff."}, "notes": ["VASP strained the relaxed crystal, in rev-vdW-DF2."], "values": {"bulk_modulus_in_GPa": 26, "shear_modulus_in_GPa": 12, "Young's_modulus_in_GPa": 32}, "structure": {"cell": {"a": 8.832, "b": 7.914, "c": 12.5, "beta": 90.03}, "sites": [["K", "4e", 0.0087, 0.0502, 0.3296], ["Pb", "4e", 0.2451, 0.5681, 0.4935], ["Pb", "4e", 0.5062, 0.0134, 0.3244], ["Cl", "4e", 0.0416, 0.1788, 0.0853], ["Cl", "4e", 0.2637, 0.6893, 0.7211], ["Cl", "4e", 0.2707, 0.1575, 0.8116], ["Cl", "4e", 0.275, 0.5394, 0.9985], ["Cl", "4e", 0.4579, 0.1668, 0.0987]], "relaxed_in": "rev-vdW-DF2", "starting_structure": "a measured one from the Crystallography Open Database"}, "notes_on_the_results": {"notes": ["Elastic constants in GPa (atoms relaxed under strains of about 1%, x along a and y in the plane of a and b): C₁₁ = 45.0, C₁₂ = 21.3, C₁₃ = 21.8, C₂₂ = 38.4, C₂₃ = 16.4, C₃₃ = 38.3, C₄₄ = 12.8, C₅₅ = 12.7, C₆₆ = 16.1, C₁₅ = 0.8, C₂₅ = −0.1, C₃₅ = 0.0, C₄₆ = 0.1.", "A polycrystal, by Hill's mean: bulk modulus 26.5 GPa, shear modulus 12.2 GPa, Young's modulus 31.8 GPa, Poisson's ratio 0.30."]}, "run_times": {"this_calculation": ["The learned potential PET-OMat, finite-difference Hessian to precondition DFT's relaxation, 9 runs (32 atoms): 15 to 20 s each on 4 vCPUs (AMD EPYC), summing to 2.6 min.", "VASP, rev-vdW-DF2 relaxation in a fixed cell for the elastic constants, 9 runs (32 atoms, 24 k-points): from 6.5 min (2 steps) to 19 min (3 steps) on 32 vCPUs (AMD EPYC), summing to 1.8 h.", "Together these used 59 vCPU-hours."]}}